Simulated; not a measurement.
{"formula": "LaAuZnP2", "space_group": "P3m1", "property": "refractive index and optical absorption", "method": {"name": "r²SCAN with spin–orbit coupling, by independent particles, with the shift that would give HSE06's gap without the coupling, and without excitons, local fields or phonons", "program": "dft"}, "notes": ["Optical spectrum by independent particles, in the DFT code with r²SCAN and spin–orbit coupling, on the structure that r²SCAN relaxed, without excitons, local fields or phonons. Each transition is smeared by 0.1 eV, which limits how well an onset is placed.", "The remaining notes are on the crystal's structure and ground state.", "The ground state's two gaps alone don't show whether spin–orbit coupling has inverted the bands."], "caution": "Some of these results are doubtful; see the notes after them.", "structure": {"cell": {"a": 4.189, "c": 6.857}, "sites": [["La", "1a", 0, 0, 0], ["Au", "1b", "1/3", "2/3", 0.3318], ["Zn", "1c", "2/3", "1/3", 0.6159], ["P", "1b", "1/3", "2/3", 0.7302], ["P", "1c", "2/3", "1/3", 0.2534]], "relaxed_in": "r²SCAN", "starting_structure": "a calculated one, made by putting other elements into a structure from the Materials Project or the Crystallography Open Database and relaxing it with the learned potential PET-OMat"}, "values": {"refractive_index_at_589_nm": null, "onset_of_direct_absorption_at_1_per_μm_eV": null}, "ground_state": {"method": "r²SCAN", "program": "dft", "energy_above_hull_meV_per_atom": 36, "magnetic_order": "none"}, "notes_on_the_results": {"notes": ["Since the unshifted direct gap with the coupling is so narrow, none of the figures in these notes is given as a value.", "Every transition is moved up by 0.32 eV, which without the coupling would make the least direct gap 0.45 eV, as in HSE06. The coupling narrows r²SCAN's least direct gap by 0.03 eV, to 0.10 eV, which the shift makes 0.42 eV. It narrows r²SCAN's band gap by 0.02 eV, and the same change turns the 0.23 eV in HSE06 into 0.21 eV.", "Averaged over polarisations, absorption reaches 1 per μm (10⁴ cm⁻¹) at 0.42 eV, which is 0.21 eV above the band gap of 0.21 eV, and 10 per μm at 1.48 eV. At 589 nm (2.10 eV) it is 42 per μm.", "Some polarisation reaches 1 per μm at 0.42 eV, and at 0.53 eV all of them do, a spread of 0.11 eV. By axis, it is first reached at 0.42 eV across c and 0.53 eV along c.", "Up to 7 eV, the mean ε₂ has peaks of 6.2 at 0.9 eV and 17 at 2.1 eV.", "With the ions held, the mean permittivity is 20.11 in the static limit, for a long-wave index of 4.48 and a birefringence of 0.599. At 589 nm the mean refractive index is 4.31 (4.16 across c and 4.60 along c), with a birefringence of 0.436. That photon's energy lies above the direct gap, so the index there is the real part of a complex one, and can change fast with the wavelength. The mean index doesn't rise from 656 nm to 486, where it is 4.67 and 3.83, so it has no Abbe number.", "Sunlight (AM1.5G) offers 69.0 mA/cm² above the band gap of 0.21 eV, of which a film 500 nm thick on a mirror, with no reflection at its front, absorbs 66.6 by direct transitions. With only the radiative loss of a perfect absorber with that gap, the film's efficiency would be 1.7%.", "Without the coupling, by the same functional and shift, absorption would reach 1 per μm at 0.45 eV, which is 0.22 eV above its band gap of 0.23 eV; the spread between polarisations would be 0.15 eV; at 589 nm the absorption would be 42 per μm and the index 4.29; the film's efficiency would be 2.4%.", "The shift exceeds the unshifted direct gap with the coupling, so the strength of the absorption near the edge is uncertain. The coupling could be strong enough here to have inverted the bands, which this crystal's symmetry wouldn't show. If it has, this isn't an ordinary insulator's spectrum. With the coupling the unshifted direct gap is under 0.15 eV. In this sum one k-point at so narrow a gap stands for its whole cell of the mesh, or is missed, so the absorption near the edge and the permittivity can be out several times over. r²SCAN misplaces the f levels of La, so the transitions from or to them are unreliable.", "The remaining notes are on the crystal's structure and ground state.", "In r²SCAN, a gap as narrow as this crystal's is often half the real one, or less."], "on_the_method": {"known_error": "Our tests don't cover a spectrum that fails its checks."}}, "run_times": {"this_property": ["HSE06 single point with band energies, 2 runs (5 atoms, 196 k-points): 22 s (bands at 2 k-points) and 22 s (bands at 4 k-points) on 16 vCPUs (AMD EPYC).", "r²SCAN+SOC single point with band energies (5 atoms, 196 k-points, with a search for the band edges over many further k-points): 9 s on 16 vCPUs (AMD EPYC).", "r²SCAN+SOC ground state and band symmetries (5 atoms, 144 k-points): 22 s on 16 vCPUs (AMD EPYC).", "r²SCAN+SOC single point with independent-particle optics (5 atoms, 450 k-points, 28,800-point k-mesh for the optics, 66 empty bands): 10 min on 32 vCPUs (AMD EPYC).", "r²SCAN single point with independent-particle optics (5 atoms, 450 k-points, 28,800-point k-mesh for the optics, 33 empty bands): 3.9 min on 16 vCPUs (AMD EPYC).", "r²SCAN single point with independent-particle optics (5 atoms, 375 k-points, 33 empty bands): 3.9 min on 4 vCPUs (AMD EPYC).", "Together these used 7.1 vCPU-hours."]}}